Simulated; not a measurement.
{"formula": "Mg4Pt15In", "space_group": "P4/mmm", "property": "electric field gradients and quadrupole couplings", "method": {"name": "r²SCAN", "program": "dft", "known_error": "These runs use's own PAW data, which differ from the ground state's."}, "notes": ["The gradients are for atoms at rest. Vzz is the tensor's principal value of largest size. A coupling is the size of eQVzz/h, for the isotope's tabulated quadrupole moment Q (Stone, IAEA, INDC(NDS)-0833, 2021). A site's number counts its element's sites in the structure's order.", "Spin–orbit coupling is left out, which can move the gradients at and beside Pt and In. In our tests it moved some heavy elements' by next to nothing, and Bi's in Bi₂Se₃ by over half."], "caution": "Some of these results are doubtful; see the notes after them.", "values": {"sites": {"Mg1": {"Vzz_1e21_V_per_m2": -0.04}, "Mg2": {"Vzz_1e21_V_per_m2": -0.01}, "Pt1": {"Vzz_1e21_V_per_m2": -8.22, "asymmetry": 0.0, "Vzz_axis": "along c"}, "Pt2": {"Vzz_1e21_V_per_m2": -7.72, "asymmetry": 0.1, "Vzz_axis": "at right angles to c"}, "Pt3": {"Vzz_1e21_V_per_m2": -6.68, "asymmetry": 0.0, "Vzz_axis": "along c"}, "Pt4": {"Vzz_1e21_V_per_m2": -7.07, "asymmetry": 0.0, "Vzz_axis": "along c"}, "Pt5": {"Vzz_1e21_V_per_m2": -7.12, "asymmetry": 0.17, "Vzz_axis": "at right angles to c"}, "Pt6": {"Vzz_1e21_V_per_m2": -7.25, "asymmetry": 0.07, "Vzz_axis": "at right angles to c"}, "In": {"Vzz_1e21_V_per_m2": 1.46, "asymmetry": 0.0, "isotope": "115In", "quadrupole_coupling_size_MHz": 27.2, "highest_NQR_line_MHz": 4.53}}}, "structure": {"cell": {"a": 3.944, "c": 19.751}, "sites": [["Mg", "2g", 0, 0, 0.2028], ["Mg", "2g", 0, 0, 0.4009], ["Pt", "1c", 0.5, 0.5, 0], ["Pt", "2e", 0, 0.5, 0.5], ["Pt", "2h", 0.5, 0.5, 0.2032], ["Pt", "2h", 0.5, 0.5, 0.4009], ["Pt", "4i", 0, 0.5, 0.1044], ["Pt", "4i", 0, 0.5, 0.302], ["In", "1a", 0, 0, 0]], "relaxed_in": "r²SCAN", "starting_structure": "a calculated one from the Alexandria database"}, "ground_state": {"method": "r²SCAN", "program": "dft", "energy_above_hull_meV_per_atom": 1, "magnetic_order": "none"}, "notes_on_the_results": {"notes": ["By Löwdin's projections in the DFT code, Pt1's d orbitals hold 9.05 electrons, and dxy + dx²−y² − (dxz + dyz)/2 − dz² is +0.04, with z along the axis of Vzz; Pt2's d orbitals hold 9.09 electrons, and dxy + dx²−y² − (dxz + dyz)/2 − dz² is +0.14, with z along the axis of Vzz; Pt6's d orbitals hold 9.09 electrons, and dxy + dx²−y² − (dxz + dyz)/2 − dz² is +0.15, with z along the axis of Vzz. These counts move charge from anions to cations, so they compare only between sites with like neighbours, and to about 0.03 electron. A positive imbalance makes Vzz more positive, but uneven p orbitals, which aren't counted, often outweigh it.", "The gradient at Pt1, Pt2, Pt3, Pt4, Pt5 and Pt6 is what is left of large parts that cancel.", "At Mg1, Mg2 and In, a coarser mesh of k-points may change the gradient by up to a quarter, or by 0.04 × 10²¹ V/m² where it is small.", "We haven't compared a gradient at Pt1, Pt2, Pt3, Pt4, Pt5 and Pt6 with measurement, so the known error doesn't cover it.", "At Mg1 the asymmetry comes out as 0.00, and 25Mg's coupling and highest NQR line as 0.188 and 0.056 MHz. Only Vzz is given as a value, and it shows only that the gradient is near zero, since in a metal so small a one may be mostly the k-mesh's noise.", "At Mg2 the asymmetry comes out as 0.00, and 25Mg's coupling and highest NQR line as 0.063 and 0.019 MHz. Only Vzz is given as a value, and it shows only that the gradient is near zero, since in a metal so small a one may be mostly the k-mesh's noise."]}, "run_times": {"this_property": ["r²SCAN single point with electric field gradients (20 atoms, 676 k-points): 2.1 min on 4 vCPUs (Intel Xeon).", "r²SCAN single point with electric field gradients on a coarser k-mesh as a check (20 atoms, 324 k-points): 2.5 min on 4 vCPUs (Intel Xeon).", "r²SCAN single point (20 atoms, 864 k-points): 24 s on 16 vCPUs (AMD EPYC).", "Together these used 25 vCPU-minutes."]}}